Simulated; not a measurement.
{"formula": "CaS3O10", "space_group": "P2_1/c", "property": "orbital make-up of the electronic states", "method": {"name": "r²SCAN, with Löwdin's projections of the states", "program": "our DFT code", "known_error": "In our tests on 61 crystals, our DFT code and VASP agreed within 0.05 eV on a centre and 1 point on a share nine times in ten, but another choice of orbitals often changes a share by 10 to 60% of itself, and typically moves a centre by 0.1 eV, or by 0.3 for an early metal's d and 0.7 for a metal's p."}, "notes": ["Our DFT code projects the states on free atoms' orbitals, made orthogonal by Löwdin's method, and our own script averages over energy, so counts and shares are approximate.", "A shell's centre is the mean energy of the middle 80% of its filled states, over all its element's atoms, and its marks are the means around their 10% and 90% points. Its count includes its share of the bonds, so a formally empty shell has one too.", "Energies are from the valence-band top, and states are counted down to −12 eV. A shell may have gaps between its marks, so its centre is a mean and needn't be a level. Weight in a distant band can pull a mark far out, and the centre too.", "The shares of the highest filled and the lowest empty state are means over any states that are degenerate with them. Those within 0.3 eV can differ, since a flatter band nearby can outweigh that state.", "The empty d shell of Ca is projected on for the shares, and not for the counts.", "The d shell of Ca is wide enough to take in part of the neighbours' states, so its weight in the filled states can be too high.", "The remaining notes are on the crystal's structure and ground state.", "The gap in r²SCAN is typically 20 to 30% too narrow, by our tests."], "caution": "Some of these results are doubtful; see the notes after them.", "structure": {"cell": {"a": 8.425, "b": 9.075, "c": 12.935, "beta": 128.83}, "sites": [["Ca", "4e", 0.2259, 0.2253, 0.0228], ["S", "4e", 0.0556, 0.0763, 0.2128], ["S", "4e", 0.2961, 0.612, 0.1388], ["S", "4e", 0.3533, 0.6645, 0.502], ["O", "4e", 0.0078, 0.5759, 0.6728], ["O", "4e", 0.0918, 0.6552, 0.0795], ["O", "4e", 0.1182, 0.1609, 0.1497], ["O", "4e", 0.1646, 0.1045, 0.3511], ["O", "4e", 0.1784, 0.6497, 0.3488], ["O", "4e", 0.3196, 0.5644, 0.5716], ["O", "4e", 0.328, 0.0423, 0.6338], ["O", "4e", 0.3299, 0.6721, 0.0273], ["O", "4e", 0.4526, 0.6863, 0.26], ["O", "4e", 0.4608, 0.1578, 0.9793]], "relaxed_in": "r²SCAN", "starting_structure": "a calculated one from the Materials Project"}, "values": {"filled_shells": {"S 3p": {"electrons_per_atom": 1.4, "centre_eV": -6.53, "lower_mark_eV": -10.9, "upper_mark_eV": -3.2}, "O 2p": {"electrons_per_atom": 4.8, "centre_eV": -3.06, "lower_mark_eV": -7.1, "upper_mark_eV": -0.7}}, "shares_within_0.3_eV_of_the_valence_band_top_percent": {"O 2p": 99, "Ca 3d": 1, "the rest": 1}, "shares_within_0.3_eV_of_the_conduction_band_bottom_percent": {"O 2p": 28, "S 3p": 24, "Ca 3d": 6, "the rest": 42}, "shares_of_the_highest_filled_state_percent": {"O 2p": 99, "the rest": 1}, "shares_of_the_lowest_empty_state_percent": {"O 2p": 19, "S 3p": 9, "the rest": 72}}, "ground_state": {"method": "r²SCAN", "program": "our DFT code", "energy_above_hull_meV_per_atom": 0, "magnetic_order": "none"}, "notes_on_the_results": {"notes": ["What a shell has below the lowest energy that is counted, as in the 2s bands of N, O and F, is left out, so its count can be short. That limit may run through a band here, so the marks and centres of S 3p may depend on it.", "The rest of the states lies in shells that aren't named, such as most elements' outer s, or in no orbital, as between the atoms. At the conduction-band bottom it is so large that the named shells are a poor description. Most metals' empty p shells aren't projected on, so their neighbours' counts and shares take in part of that weight."]}, "run_times": {"this_property": ["Our DFT code, r²SCAN single point with density of states, 2 runs (56 atoms, 3×3×3 k-mesh, 252-point k-mesh for the density of states): 1.7 to 1.8 min each on 16 vCPUs (AMD EPYC).", "Of these, the runs added for the analysis of the shells (methods run: r²SCAN) used 28 vCPU-minutes.", "Of these, the runs added for the analysis of the band edges (methods run: r²SCAN) used 27 vCPU-minutes.", "A calculation may also rest on runs that weren't added for it."]}}